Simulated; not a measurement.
{"series": "C2H4* → CH2CH* + H* on Ru(0001)", "what_changes": "the layer that covers the face", "about": "These values are gathered from the members' own records, and the series may have further members that aren't given here. A pair of members is compared in the methods that have both. The methods disagree on it if two put it in opposite orders, each by more than any stated margin, and it's otherwise too close to tell if one is within that margin. Signs are counted likewise. A percentage is null where the mean size is within the margin. Agreement between methods doesn't show that they're right.", "quantities": [{"quantity": "the top above the free molecule, in eV", "methods_and_checks": ["Plane-wave PAW DFT. rev-vdW-DF2 made the structures and vibrations, from starts that learned potentials proposed, and r²SCAN+rVV10, optB88-vdW and RPBE are single points on those structures. optB88-vdW is close kin to rev-vdW-DF2, so their agreement shows little. RPBE has no dispersion, so it binds large fragments too weakly, to the slab and to each other. A star marks what is adsorbed. Energies are electronic, with no zero-point energy unless they say so. PET-MAD ran with D3 dispersion. A covered cell keeps its whole layer, and no barrier to getting through that is counted. Against 15 barriers of small molecules on Ru, Rh, Ir and NiAl, derived from measurements (three are those of functionals that match molecular beams, one of them RPBE), the mean absolute error was 0.41 eV (46% of the mean size) in rev-vdW-DF2, 0.50 (55%) in r²SCAN+rVV10, 0.35 (39%) in optB88-vdW and 0.16 (18%) in RPBE. On average rev-vdW-DF2 put the 7 from the gas 0.56 eV (77%) too low, the 5 splittings on the surface 0.29 eV (31%) too low and the 3 recombinations 0.28 eV (22%) too high. In rev-vdW-DF2, 29 differences between them of over 0.2 eV (0.87 on average) were 58% off, and 86% had the right sign. So rev-vdW-DF2 missed our pass mark (0.2 eV and 25%, with differences under 50% off and 85% right in sign). RPBE met it. Trends between faces are barely tested. No measured case had a halogen, a precursor or a large ligand, or was on Mo or a silicide. That check is of clean faces. Among spectators only two values were checked, water's binding among O on Ru and CO's barrier to burning among O on Rh (with 0.44 of a layer, against the measured 0.5), and the mean absolute error was 0.18 eV (20% of the mean size) in rev-vdW-DF2, 0.33 (37%) in r²SCAN+rVV10, 0.18 (21%) in optB88-vdW and 0.27 (30%) in RPBE. These are too few for a pass."], "members": [{"member": "none", "rev-vdW-DF2": -1.17, "r²SCAN+rVV10": -1.44, "optB88-vdW": -0.96, "RPBE": -0.23}, {"member": "CH*, 10 in the cell, or 9.8 a nm²", "note": "Its own record lists doubts.", "rev-vdW-DF2": -0.57, "r²SCAN+rVV10": -0.75, "optB88-vdW": -0.35, "RPBE": 0.61}], "agreement": {"margin": 0.05, "all methods but RPBE": {"on_each_member's_sign": {"agree": 2, "disagree": 0}, "on_each_pair's_order": {"agree": 1, "disagree": 0}}, "all methods": {"on_each_member's_sign": {"agree": 1, "disagree": 1}, "on_each_pair's_order": {"agree": 1, "disagree": 0}}, "r²SCAN+rVV10 against rev-vdW-DF2": {"on_each_member's_sign": {"agree": 2, "disagree": 0}, "on_each_pair's_order": {"agree": 1, "disagree": 0}, "mean_difference": -0.225, "mean_absolute_difference_as_percent_of_the_mean_size": 25.9, "mean_absolute_difference_in_changes_between_members_as_percent_of_their_mean_size": 15.0}, "optB88-vdW against rev-vdW-DF2": {"on_each_member's_sign": {"agree": 2, "disagree": 0}, "on_each_pair's_order": {"agree": 1, "disagree": 0}, "mean_difference": 0.215, "mean_absolute_difference_as_percent_of_the_mean_size": 24.7, "mean_absolute_difference_in_changes_between_members_as_percent_of_their_mean_size": 1.7}, "RPBE against rev-vdW-DF2": {"on_each_member's_sign": {"agree": 1, "disagree": 1}, "on_each_pair's_order": {"agree": 1, "disagree": 0}, "mean_difference": 1.06, "mean_absolute_difference_as_percent_of_the_mean_size": 121.8, "mean_absolute_difference_in_changes_between_members_as_percent_of_their_mean_size": 40.0}}}]}